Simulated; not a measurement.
{"formula": "PdPt4Sb", "space_group": "P-1", "property": "Bader charges", "method": {"name": "r²SCAN, with Bader's analysis of the density", "program": "our DFT code", "known_error": "In our tests on over 100 crystals, our DFT code's and VASP's mean charges of an element differed by 0.01 e in the median, and by about 0.3 e at most, in perchlorates, where our DFT code's match a calculation with all the electrons."}, "notes": ["Sites are numbered by element in the order of the structure's list, and are given only where an element's atoms differ by 0.05 e or more.", "A Bader charge is not an oxidation state: in a salt it's usually smaller, and in an alloy it also counts how the atoms share the space.", "Our own script averages the atoms' charges, and gives any maximum of the density on a bond between two like atoms of a non-metal or metalloid to those atoms.", "Electrons between the atoms, as in an electride, count as an atom's unless the density has a maximum there.", "The values leave out spin–orbit coupling."], "values": {"mean_charges_e": {"Pd": 0.06, "Pt": -0.27, "Sb": 1.01}, "charges_of_unlike_sites_e": {"Pt1": -0.34, "Pt2": -0.24, "Pt3": -0.24, "Pt4": -0.25}, "mean_basin_volumes_Å3": {"Pd": 14.4, "Pt": 16.9, "Sb": 15.1}}, "structure": {"cell": {"a": 4.928, "b": 6.293, "c": 6.482, "alpha": 83.03, "beta": 82.65, "gamma": 78.89}, "sites": [["Pd", "2i", 0.1248, 0.4674, 0.2893], ["Pt", "2i", 0.1341, 0.1252, 0.6332], ["Pt", "2i", 0.1014, 0.7817, 0.9499], ["Pt", "2i", 0.365, 0.6965, 0.5472], ["Pt", "2i", 0.4017, 0.3534, 0.8815], ["Sb", "2i", 0.3556, 0.049, 0.2409]], "relaxed_in": "r²SCAN", "starting_structure": "a calculated one from the Alexandria database"}, "ground_state": {"method": "r²SCAN", "program": "our DFT code", "energy_above_hull_meV_per_atom": 93, "magnetic_order": "none"}, "run_times": {"this_property": ["Our DFT code, r²SCAN single point with Bader charges (12 atoms, 480 k-points): 50 s on 16 vCPUs (Intel Xeon)."]}}